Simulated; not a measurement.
{"formula": "Bi2Pt2O7", "space_group": "Fd-3m", "property": "spin–orbit splittings at the band edges", "method": {"name": "r²SCAN with spin–orbit coupling", "program": "dft", "known_error": "In our tests on 11 semiconductors with no atom heavier than tellurium, r²SCAN's split-off energies were typically 5% under the measured ones (in Carrier and Wei, arXiv:cond-mat/0403409), while its gaps are usually too narrow, and its spin splittings have had only one test against measurement (Sakano et al., arXiv:1205.3005)."}, "notes": ["The bands, and so the gap, were made self-consistent with spin–orbit coupling, with no atom moved.", "The crystal has an inversion, which with time reversal keeps every level twofold, so no band's spins are split.", "Coordinates of k are in the reciprocal axes of the conventional cell.", "The remaining notes are on the crystal's structure and ground state.", "The ground state's two gaps alone don't show whether spin–orbit coupling has inverted the bands.", "With spin–orbit coupling a gap in r²SCAN is usually too narrow, unless the bands are inverted, so it needn't be nearer the real one than the gap without."], "caution": "The crystal's structure or ground state is in some doubt; see the notes after the results.", "values": {"r²SCAN_gap_without_the_coupling_eV": 1.03, "r²SCAN_gap_with_the_coupling_eV": 0.78, "valence_top_at": "Γ", "conduction_bottom_at": "near k = (0.92, 0, 0)", "valence_split_off_energy_eV": 0.38, "valence_spin_splitting_meV": 0, "valence_spin_splitting_coefficient_α_eV_Å": 0, "conduction_spin_splitting_meV": 0, "conduction_spin_splitting_coefficient_α_eV_Å": 0}, "structure": {"origin_choice": 2, "cell": {"a": 10.423}, "sites": [["Bi", "16c", 0, 0, 0], ["Pt", "16d", 0.5, 0.5, 0.5], ["O", "8a", 0.125, 0.125, 0.125], ["O", "48f", 0.4183, 0.125, 0.125]], "relaxed_in": "r²SCAN", "starting_structure": "a calculated one from the Materials Project"}, "ground_state": {"method": "r²SCAN", "program": "dft", "energy_above_hull_meV_per_atom": 11, "magnetic_order": "none"}, "notes_on_the_results": {"notes": ["Without the coupling, the valence edge at Γ is a threefold level. With it, the edge there is twofold, counting spins, and a fourfold level lies 384 meV lower, which is the split-off energy. The coupling has the reverse of its sign in p orbitals, so papers often give this energy a minus sign.", "Without the coupling, the conduction edge isn't a threefold level that lies clear of the other bands, so it gets no split-off energy.", "The remaining notes are on the crystal's structure and ground state.", "In our tests on compounds of Rh, Ir, Pd, Pt or Au with oxygen or a halogen, so narrow a gap in r²SCAN was typically 45 to 65% narrower than HSE06's, which may itself be too wide."]}, "run_times": {"this_property": ["r²SCAN+SOC single point with band energies (22 atoms, 3×3×3 k-mesh, with a search for the band edges over many further k-points): 2.3 min on 16 vCPUs (AMD EPYC)."]}}